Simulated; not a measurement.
{"formula": "Y2Fe14B", "space_group": "P4_2/mnm", "property": "sound speeds, the Debye temperature, and rough estimates of the thermal conductivity", "method": {"name": "Christoffel's equation for sound, starting from the crystal as relaxed in LDA", "program": "dft", "run_in": "LDA", "by_quantity": ["Debye temperature, longitudinal speed of sound, transverse speed of sound: LDA, from the elastic constants"], "in_general": "The elastic constants, from strained cells in the ground state's own method, give the speeds and the Debye temperature. Cahill's model gives the conductivity of a glass, and Slack's formula a rough one for the crystal, with no scattering calculated and the anharmonicity guessed from Poisson's ratio. In our test on 51 measured crystals, with r²SCAN's elastic constants, Slack's was typically off by a factor of 2.6, either way. The ground state's own program gives the stresses. Our own scripts fit the elastic constants to them, and apply the published formulas."}, "caution": "Some of these results are doubtful; see the notes after them.", "values": {"longitudinal_sound_speed_of_a_polycrystal_in_km/s": 6.43, "shear_sound_speed_of_a_polycrystal_in_km/s": 3.58, "Debye_mean_of_the_sound_speeds_in_km/s": 3.99, "highest_sound_speed_in_any_direction_in_km/s": 6.65, "lowest_sound_speed_in_any_direction_in_km/s": 3.35, "acoustic_impedance_of_a_polycrystal_in_MRayl": 53.2, "Debye_temperature_from_the_elastic_constants_in_K": 527, "least_lattice_thermal_conductivity_at_300_K_by_Cahill's_model_in_W/(m_K)": 1.23, "lattice_thermal_conductivity_at_300_K_by_Slack's_formula_in_W/(m_K)": null}, "structure": {"cell": {"a": 8.248, "c": 11.453}, "sites": [["Y", "4f", 0.1443, 0.1443, 0], ["Y", "4g", 0.276, 0.724, 0], ["Fe", "4c", 0, 0.5, 0], ["Fe", "4e", 0, 0, 0.3772], ["Fe", "8j", 0.182, 0.182, 0.2549], ["Fe", "8j", 0.4005, 0.4005, 0.2961], ["Fe", "16k", 0.0347, 0.6399, 0.1791], ["Fe", "16k", 0.0706, 0.7244, 0.368], ["B", "4f", 0.3757, 0.3757, 0]], "relaxed_in": "LDA", "starting_structure": "a measured one from the Crystallography Open Database"}, "notes_on_the_results": {"notes": ["Sound, from the elastic constants by the DFT code's LDA: in a polycrystal 6.43 km/s lengthwise and 3.58 in shear, from a bulk modulus of 201 GPa, a shear modulus of 106 GPa and a density of 8.27 g/cm³. Its acoustic impedance is 53.2 MRayl.", "The three waves' speeds in km/s are 6.52, 3.66 and 3.60 along a; 6.14, 3.66 and 3.66 along c. Over all directions they range from 3.35 to 6.65.", "Debye temperature: 527 K, from a mean speed of 3.99 km/s, which is over the single crystal's directions and weights the slowest waves most.", "Cahill's model gives 1.23 W/(m K) at 300 K for the conductivity that its lattice would have as a glass, which is roughly the least that it could have.", "In LDA it is a metal, whose electrons carry and scatter heat, so Slack's estimate is left out.", "The constants are rough, as the moments change abruptly under strain.", "A strain moves atoms by up to 0.07 Å, so a constant may depend on the strain's size."], "on_the_method": {"caveats": ["The constants are rough, as the moments change abruptly under strain."]}}, "run_times": {"this_calculation": ["LDA relaxation in a fixed cell for the elastic constants, 5 runs (68 atoms, 144 k-points, spin-polarised): from 45 min (5 steps) to 9.2 h (8 steps) on 32 vCPUs, summing to 19 h.", "LDA single point for the elastic constants (68 atoms, 144 k-points, spin-polarised): 11 min on 32 vCPUs (AMD EPYC).", "Together these used 610 vCPU-hours."]}}